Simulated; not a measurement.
{"material": "amorphous SiO₂/largely crystalline HfO₂ with an oxide layer of Ga, at 10.9×10¹⁴ cations/cm²", "family": "thinner and thicker dipole layers between amorphous silica and largely crystalline hafnia", "design": {"dopant": "Ga", "codopant": null, "share": 50, "cations": 12}, "added_cations_1e14_per_cm2": {"Ga": 10.88}, "method": "Learned potentials made this structure. NEP89 quenched the two films, and PET-MAD relaxed them, and then, with every mass set to 25 u, melted the middle of the stack at 5000 K, held it at 3200 K for 4.5 ps, cooled it to 1400 K in 9 ps and then to 100 K, and relaxed it. r²SCAN at 500 eV (PAW, Γ point, dipole correction) then relaxed it for up to 12 steps, towards 0.12 eV/Å. Atoms tagged 0 stayed where the potentials put them, and those tagged 2 moved as one body. The undoped stacks' and crystalline oxides' values were calculated beforehand in the DFT code, with the same PAW files. A threshold shift is the vacuum step of a blank, which is the same stack with a layer of HfO₂, less this stack's. The blank's layer has as many cations as this one. What HSE06 adds to the blank is taken from a blank with eight. No cell was tested for whether bonds still join the silica to the hafnia.", "check_against_measurements": "At this dose the method failed its check. With La, Al and Y, mean shifts from the blank were 0.37 V off, where predicting no shift gives 0.29, though the three came out in the measured order. From the stack with no layer, which wasn't the check's zero, they were 0.20 V off. The measured values were interpolated or scaled from other doses, and the other elements and quantities are unchecked at this one. No measured shift was compared for Ga.", "limits": "There is no silicon channel, gate metal or fixed charge, and the layer was put at the interface by hand. The potentials have no explicit long-range electrostatics. PET-MAD's energies favour large dipoles more than r²SCAN's do, so it probably exaggerates differences between layers. The slab's free faces can set its gap. The melt's height is fixed by an assumed volume for each oxide, which the added thickness mostly repeats.", "note": "This is one small glass. Its step scatters from glass to glass by 0.6 to 1.2 V, depending on the layer, so only the mean of many is a prediction. A state's shares are as the DFT code divides it among the atoms, and another division would give other shares.", "zero_of_the_shifts": "The blank only adds HfO₂ to HfO₂, which should shift nothing, yet its vacuum step lies 0.41 ± 0.05 V from that of the stack with no layer, for an unknown cause. So the zero of these shifts is unsure by about that much, and those from the blank were mostly more negative than the measured ones.", "threshold_shift_of_all_cells_V": {"mean": 0.132, "standard_error": 0.076, "cells": 128, "mean_from_the_stack_with_no_layer": 0.542}, "r2SCAN": {"vacuum_step_hafnia_less_silica_eV": -1.839, "slab_gap_eV": 3.118, "highest_filled_state_shares": {"Si": 0.03, "O": 0.96, "Hf": 0.0, "Ga": 0.02}, "lowest_empty_state_shares": {"Si": 0.0, "O": 0.46, "Hf": 0.53, "Ga": 0.01}, "threshold_shift_V": 1.197, "largest_force_left_eV_per_angstrom": 0.069, "dopants": {"Ga": {"effective_coordination_number": 3.96, "oxygen_bond_angstrom": 1.848, "share_of_its_oxygens_on_Si": 0.45, "share_of_its_oxygens_on_Hf": 0.57}}, "Si_O_Si_bridges": 36, "oxygens_on_one_Si": 25, "O_O_bonds": 0}, "structure_from_the_learned_potentials": {"cell_angstrom": [10.5, 10.5, 30.0], "elements": "Si Si O O Si O Si O Si Si O O O O O O Si O O Si O O Si O O O O O Si O O O O Si O O Si Si O O Si O Si Si O O Si Si O O O O O O Si O O O O O O O Si O O Si O Si Si O O Si O O O O O O Hf O Hf O O O Hf O O O O O O O Hf O O Hf O O O Hf O Hf Hf Hf Hf O Hf O Hf Hf O Hf O O O O O Hf O O Hf Hf O O Hf Hf O O O O O O O O O Hf Hf O O O Hf O Hf Hf Ga O O O O O Ga Ga O O Ga O O Ga Ga O Ga O Ga O Ga Ga Ga O Ga O O O O O", "tags": "010100001110000111011110010011111110011000011100010101100011100111101110222111122111211111221222111121221221211221212112212121111211122211211112111111111111111111111111111111", "positions_angstrom": [[4.026, 0.804, 6.253], [0.211, 2.304, 16.23], [7.85, 9.579, 5.407], [7.886, 5.989, 10.356], [6.425, 9.243, 6.165], [7.815, 1.216, 8.621], [9.622, 6.257, 6.082], [5.628, 2.714, 8.9], [6.693, 8.766, 10.694], [3.572, 4.318, 11.756], [3.068, 5.777, 12.058], [0.784, 2.546, 5.562], [5.471, 4.987, 5.613], [0.204, 5.222, 5.382], [9.85, 6.064, 7.701], [6.171, 7.721, 9.603], [7.012, 2.196, 9.681], [1.938, 9.41, 8.943], [6.724, 6.075, 7.674], [6.629, 6.224, 9.294], [0.208, 4.54, 9.953], [3.486, 3.772, 10.221], [2.591, 3.095, 19.306], [9.876, 7.841, 5.735], [8.093, 5.905, 5.573], [5.588, 9.766, 11.236], [2.8, 4.302, 5.501], [1.184, 4.244, 7.575], [8.17, 6.707, 11.789], [6.59, 1.557, 11.097], [1.469, 6.606, 8.823], [1.84, 1.237, 10.027], [9.092, 2.29, 16.553], [4.686, 3.997, 9.174], [5.541, 5.182, 9.837], [3.598, 0.368, 7.787], [8.024, 10.09, 8.531], [2.155, 7.911, 9.498], [7.161, 7.938, 12.005], [4.524, 2.376, 6.097], [1.084, 0.961, 5.865], [5.212, 10.276, 5.781], [9.383, 9.387, 5.977], [0.238, 8.43, 11.852], [3.864, 2.277, 18.351], [4.478, 0.986, 12.759], [1.238, 4.073, 5.963], [2.177, 0.593, 8.575], [4.113, 4.438, 7.754], [3.656, 8.597, 13.103], [6.049, 7.687, 5.766], [3.679, 7.64, 9.927], [2.629, 0.649, 5.385], [7.998, 9.494, 10.027], [2.884, 8.07, 16.578], [6.734, 9.429, 7.767], [9.28, 9.691, 7.582], [1.032, 0.646, 7.453], [8.078, 3.346, 10.041], [2.472, 3.305, 12.56], [1.569, 7.893, 11.092], [10.432, 10.447, 5.284], [4.257, 4.004, 6.197], [10.316, 1.827, 11.613], [8.0, 5.908, 13.228], [0.983, 0.667, 11.32], [0.032, 9.863, 11.083], [0.467, 5.274, 8.595], [5.911, 0.557, 12.198], [9.648, 7.295, 11.631], [1.684, 0.486, 12.77], [6.55, 6.152, 6.08], [5.337, 10.011, 23.904], [7.802, 8.592, 22.562], [2.787, 10.135, 24.017], [3.079, 8.583, 18.163], [0.807, 3.638, 16.859], [0.041, 1.518, 21.934], [10.019, 4.727, 19.903], [10.31, 10.163, 24.06], [9.638, 1.588, 23.707], [5.925, 0.105, 15.922], [0.012, 8.501, 22.004], [8.283, 4.982, 18.462], [9.405, 4.926, 23.575], [6.37, 6.553, 20.309], [6.618, 2.624, 16.254], [1.542, 1.781, 19.036], [5.18, 8.501, 21.758], [6.634, 1.34, 18.483], [2.898, 6.792, 23.945], [7.826, 4.74, 22.39], [2.156, 10.491, 18.224], [0.402, 3.251, 23.854], [8.271, 6.618, 24.035], [6.558, 10.196, 22.334], [6.935, 0.337, 13.427], [8.543, 8.152, 18.684], [5.272, 5.056, 21.98], [0.398, 5.581, 16.321], [5.366, 1.536, 22.099], [4.693, 8.64, 19.678], [4.042, 8.475, 23.456], [1.731, 3.247, 22.328], [4.711, 1.678, 16.575], [2.554, 8.502, 22.041], [1.443, 10.198, 22.411], [3.727, 3.077, 20.594], [4.093, 1.288, 23.708], [10.279, 9.448, 16.036], [1.322, 7.089, 20.269], [9.464, 8.267, 23.612], [0.211, 6.678, 23.916], [6.1, 3.606, 19.357], [2.632, 5.04, 22.101], [9.155, 10.385, 19.831], [5.619, 1.979, 24.716], [4.797, 4.946, 20.046], [7.074, 7.911, 15.372], [8.489, 3.198, 24.416], [6.768, 6.567, 22.518], [7.616, 9.981, 18.576], [7.877, 1.108, 22.986], [0.084, 4.939, 21.968], [4.161, 5.176, 23.61], [7.635, 0.999, 15.209], [0.407, 5.647, 18.431], [1.124, 10.125, 20.325], [3.941, 6.746, 19.613], [3.318, 3.252, 23.779], [0.508, 9.133, 17.982], [6.332, 10.237, 20.338], [3.795, 2.648, 15.219], [5.39, 7.004, 23.892], [2.572, 1.384, 22.187], [1.525, 6.702, 22.347], [5.13, 1.594, 19.925], [5.964, 8.775, 18.126], [5.85, 4.531, 24.396], [3.457, 0.194, 16.797], [10.31, 8.463, 19.823], [1.295, 3.687, 20.293], [7.711, 3.076, 17.973], [6.679, 3.045, 23.477], [3.452, 7.496, 11.735], [8.941, 5.065, 15.492], [9.887, 7.46, 15.862], [0.769, 0.829, 16.654], [3.845, 0.005, 19.688], [9.502, 0.164, 14.531], [4.067, 2.548, 13.475], [8.657, 4.259, 13.856], [4.92, 3.879, 12.531], [0.531, 8.604, 13.414], [1.151, 4.059, 13.531], [0.488, 2.535, 14.576], [8.298, 2.501, 13.809], [9.906, 1.544, 13.417], [10.38, 1.303, 20.015], [8.461, 10.189, 16.768], [7.847, 6.577, 19.276], [4.275, 7.824, 15.886], [5.752, 8.778, 16.162], [3.07, 4.6, 18.75], [2.224, 6.308, 18.823], [8.329, 6.783, 15.052], [9.633, 3.506, 10.897], [1.878, 8.977, 15.601], [2.192, 9.384, 13.706], [1.28, 5.426, 14.618], [2.11, 6.673, 16.942], [10.025, 4.233, 12.59], [9.264, 2.772, 19.466], [9.223, 6.566, 20.525]]}, "structure_after_r2SCAN": {"cell_angstrom": [10.5, 10.5, 30.0], "elements": "Si Si O O Si O Si O Si Si O O O O O O Si O O Si O O Si O O O O O Si O O O O Si O O Si Si O O Si O Si Si O O Si Si O O O O O O Si O O O O O O O Si O O Si O Si Si O O Si O O O O O O Hf O Hf O O O Hf O O O O O O O Hf O O Hf O O O Hf O Hf Hf Hf Hf O Hf O Hf Hf O Hf O O O O O Hf O O Hf Hf O O Hf Hf O O O O O O O O O Hf Hf O O O Hf O Hf Hf Ga O O O O O Ga Ga O O Ga O O Ga Ga O Ga O Ga O Ga Ga Ga O Ga O O O O O", "tags": "010100001110000111011110010011111110011000011100010101100011100111101110222111122111211111221222111121221221211221212112212121111211122211211112111111111111111111111111111111", "positions_angstrom": [[4.026, 0.804, 6.253], [-0.05, 2.45, 16.14], [7.85, 9.579, 5.407], [7.851, 6.073, 10.342], [6.425, 9.243, 6.165], [7.815, 1.216, 8.621], [9.622, 6.257, 6.082], [5.628, 2.714, 8.9], [6.56, 8.809, 10.597], [3.465, 4.395, 11.733], [2.976, 5.846, 12.096], [0.784, 2.546, 5.562], [5.471, 4.987, 5.613], [0.204, 5.222, 5.382], [9.85, 6.064, 7.701], [6.071, 7.736, 9.523], [7.014, 2.221, 9.644], [1.922, 9.432, 8.973], [6.724, 6.075, 7.674], [6.589, 6.247, 9.274], [0.218, 4.575, 9.972], [3.449, 3.836, 10.202], [2.263, 3.274, 19.169], [9.876, 7.841, 5.735], [8.093, 5.905, 5.573], [5.479, 9.872, 11.064], [2.8, 4.302, 5.501], [1.184, 4.244, 7.575], [8.022, 6.824, 11.771], [6.631, 1.616, 11.086], [1.465, 6.617, 8.831], [1.812, 1.293, 9.998], [8.834, 2.426, 16.459], [4.681, 4.003, 9.178], [5.54, 5.183, 9.842], [3.598, 0.368, 7.787], [8.024, 10.09, 8.531], [2.103, 7.93, 9.536], [6.934, 7.99, 11.945], [4.524, 2.376, 6.097], [1.084, 0.961, 5.865], [5.212, 10.276, 5.781], [9.383, 9.387, 5.977], [0.126, 8.554, 11.838], [3.536, 2.446, 18.221], [4.332, 1.064, 12.535], [1.238, 4.073, 5.963], [2.177, 0.593, 8.575], [4.113, 4.438, 7.754], [3.524, 8.718, 13.15], [6.049, 7.687, 5.766], [3.613, 7.691, 10.028], [2.629, 0.649, 5.385], [7.944, 9.476, 10.02], [2.634, 8.208, 16.517], [6.734, 9.429, 7.767], [9.28, 9.691, 7.582], [1.032, 0.646, 7.453], [8.034, 3.428, 9.926], [2.292, 3.398, 12.468], [1.43, 7.918, 11.105], [10.432, 10.447, 5.284], [4.257, 4.004, 6.197], [10.223, 1.93, 11.548], [7.801, 6.009, 13.19], [0.921, 0.788, 11.288], [-0.019, 9.976, 11.042], [0.467, 5.274, 8.595], [5.798, 0.623, 12.078], [9.473, 7.474, 11.704], [1.61, 0.634, 12.744], [6.55, 6.152, 6.08], [4.997, 10.206, 23.77], [7.462, 8.786, 22.427], [2.447, 10.329, 23.883], [2.77, 8.734, 18.096], [0.555, 3.78, 16.779], [-0.31, 1.72, 21.798], [9.682, 4.918, 19.782], [9.97, 10.357, 23.926], [9.298, 1.782, 23.573], [5.685, 0.24, 15.843], [-0.331, 8.683, 21.872], [7.936, 5.171, 18.335], [9.066, 5.12, 23.44], [6.022, 6.769, 20.18], [6.354, 2.774, 16.101], [1.231, 1.946, 18.932], [4.846, 8.701, 21.637], [6.306, 1.532, 18.339], [2.558, 6.987, 23.811], [7.487, 4.934, 22.256], [1.858, 10.658, 18.098], [0.062, 3.446, 23.72], [7.931, 6.812, 23.901], [6.218, 10.391, 22.2], [6.727, 0.361, 13.37], [8.213, 8.343, 18.578], [4.942, 5.232, 21.85], [0.151, 5.718, 16.205], [5.026, 1.73, 21.964], [4.388, 8.803, 19.56], [3.702, 8.669, 23.322], [1.392, 3.442, 22.194], [4.458, 1.81, 16.488], [2.214, 8.696, 21.907], [1.103, 10.392, 22.277], [3.396, 3.261, 20.466], [3.754, 1.482, 23.574], [10.036, 9.565, 15.894], [0.975, 7.26, 20.149], [9.124, 8.461, 23.478], [-0.129, 6.872, 23.782], [5.771, 3.799, 19.203], [2.292, 5.234, 21.966], [8.829, 10.582, 19.671], [5.279, 2.173, 24.582], [4.469, 5.12, 19.917], [6.829, 8.047, 15.278], [8.149, 3.392, 24.282], [6.428, 6.761, 22.384], [7.297, 10.168, 18.419], [7.537, 1.302, 22.852], [-0.253, 5.118, 21.837], [3.821, 5.37, 23.476], [7.399, 1.12, 15.106], [0.072, 5.835, 18.311], [0.782, 10.305, 20.202], [3.594, 6.918, 19.542], [2.978, 3.446, 23.645], [0.212, 9.272, 17.862], [6.019, 10.425, 20.202], [3.488, 2.648, 15.087], [5.05, 7.198, 23.758], [2.232, 1.578, 22.053], [1.185, 6.896, 22.213], [4.801, 1.768, 19.796], [5.663, 8.927, 18.013], [5.51, 4.725, 24.262], [3.248, 0.298, 16.741], [9.978, 8.647, 19.687], [0.965, 3.876, 20.152], [7.408, 3.267, 17.824], [6.339, 3.239, 23.342], [3.332, 7.572, 11.818], [8.686, 5.159, 15.446], [9.617, 7.584, 15.735], [0.524, 0.978, 16.55], [3.53, 0.18, 19.588], [9.284, 0.294, 14.415], [3.842, 2.542, 13.361], [8.451, 4.354, 13.793], [4.771, 3.909, 12.544], [0.406, 8.776, 13.398], [0.983, 4.167, 13.446], [0.236, 2.676, 14.492], [8.065, 2.604, 13.691], [9.678, 1.676, 13.311], [10.054, 1.493, 19.875], [8.217, 10.321, 16.64], [7.507, 6.767, 19.148], [4.03, 7.913, 15.857], [5.489, 8.913, 16.04], [2.748, 4.776, 18.616], [1.897, 6.478, 18.726], [8.054, 6.878, 14.98], [9.537, 3.606, 10.842], [1.656, 9.148, 15.565], [2.062, 9.555, 13.69], [1.052, 5.546, 14.521], [1.833, 6.822, 16.844], [9.831, 4.337, 12.538], [8.938, 2.963, 19.339], [8.866, 6.743, 20.416]]}, "run_times": ["melt and quench of 2 cells with the learned potential PET-MAD, 64 runs (174 atoms): 2,351 to 6,699 s each on 4 vCPUs (AMD EPYC, Intel Xeon).", "r²SCAN relaxation, 128 runs (174 atoms): 99 to 1,350 s each on 16 vCPUs (AMD EPYC, Intel Xeon).", "HSE06 single point, 4 runs (174 atoms): 418 to 975 s each on 16 vCPUs (AMD EPYC, Intel Xeon)."]}